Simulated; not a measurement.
{"formula": "In6TeO12", "space_group": "R-3", "property": "point defect", "of": {"defect": "interstitial In"}, "method": {"name": "r²SCAN supercell at one k-point, searched from several starting structures in PBEsol, relaxed in VASP, given its energies by single points in our DFT code, corrected for its size, and set against HSE06's band edges", "program": "VASP 6.6.1 for the supercells' structures, with our DFT code for their energies, our DFT code for the band edges and the permittivity, and pydefect 0.10.1 for the correction", "known_error": "This sort of defect wasn't checked systematically, but donors' levels deeper than 0.1 eV were 0.4 eV from measured ones on average, and anion vacancies' 0.6 eV; formation energies were 0.5 eV off for Schottky and Frenkel pairs, nearly all in halides, and a like calculation of neutral oxygen vacancies was 0.8 eV off. All those tests but the oxygen vacancies' had VASP's energies for the supercells, and not our DFT code's. The cells weren't relaxed again in our DFT code, which would usually change the energies only slightly."}, "notes": ["Charges from +3 to +1 were calculated, in a supercell of 76 atoms whose images lie 9.5 Å apart. There, at one mean-value k-point, away from Γ, VASP relaxed seven defect structures with PBEsol, and then, with r²SCAN, the best at each charge that the defect held. A relaxation stops, often at its first step in the second functional, once it is predicted to gain under 4 meV more in the first or 8 meV in the second, and that gain is counted. One that runs out of steps may have up to 50 meV left. The size correction (after Kumagai and Oba) uses a static permittivity of 14.0 to 15.0 by axis.", "The remaining notes are on the crystal's structure and ground state.", "The gap of an oxide of Zn, Cd, In or tetravalent Sn in r²SCAN is often half the real one."], "caution": "Some of these results are doubtful; see the notes after them.", "values": {"host_band_gap_eV": 2.87, "stable_charges": [3, 2, 1, 0], "further_charges_may_be_stable": true, "transition_levels": [{"charges": "+3/+2", "above_valence_band_eV": 2.75, "below_conduction_band_eV": 0.12, "kind": "shallow donor"}, {"charges": "+2/+1", "above_valence_band_eV": 2.81, "below_conduction_band_eV": 0.06, "kind": "shallow donor"}, {"charges": "+1/0", "above_valence_band_eV": 2.86, "below_conduction_band_eV": 0.01, "kind": "shallow donor"}], "formation_energy_with_fermi_level_at_valence_band_top_eV": {"+3": -3.36, "+2": -0.61, "+1": 2.21, "0": 5.06}, "formation_energy_with_fermi_level_in_mid_gap_eV": 0.95, "growth_for_these_energies": {"favours_the_defect": "most", "chemical_potentials_from_elements_at_0_K_eV": {"In": -2.23}, "in_equilibrium_with": ["solid In₂O₃ from the Materials Project", "solid In₂TeO₆ from the Materials Project", "solid In₂(TeO₃)₃ from the Materials Project"]}, "opposite_growth": {"chemical_potentials_from_elements_at_0_K_eV": {"In": -2.98}, "in_equilibrium_with": ["O₂ gas at 1000 K and 1 bar", "solid In₂O₃ from the Materials Project"], "adds_to_formation_energy_eV": 0.75}}, "structure": {"cell": {"a": 9.479, "c": 9.016}, "sites": [["In", "18f", 0.0361, 0.2507, 0.6447], ["Te", "3a", 0, 0, 0], ["O", "18f", 0.0221, 0.2207, 0.3962], ["O", "18f", 0.0272, 0.1839, 0.8842]], "relaxed_in": "r²SCAN", "starting_structure": "a calculated one from the Materials Project"}, "ground_state": {"method": "r²SCAN", "program": "our DFT code", "energy_above_hull_meV_per_atom": 4, "magnetic_order": "none"}, "notes_on_the_results": {"notes": ["Aligned by the mean electrostatic potential, HSE06's valence-band top lies 0.75 eV below r²SCAN's, and its conduction-band bottom 0.21 eV above r²SCAN's, whose gap is 1.90 eV with the supercell's settings. These values leave out spin–orbit coupling, which hardly changes the ground state's gap. Unless it is said below, a deep level stays put while those edges move, so its depth changes by that edge's shift.", "The formation energies and levels are from single points in our DFT code with r²SCAN, at the same k-point, on the structures that VASP relaxed: the perfect cell's and the defect's at charges of +3, +2 and +1. The elements' energies are our DFT code's too, as the chemical potentials are. The structures, the spins, the orbitals that decide which states count and the band masses are VASP's. So are r²SCAN's own gap and band edges above.", "The level (+3/+2) is shallow: no deeper state of its electron was found by a search that began in PBEsol, and a hydrogen-like model with a calculated band mass of 0.22 free-electron masses binds it by roughly 0.12 eV. The level (+2/+1) is shallow: no deeper state of its electron was found by a search that began in PBEsol, and a hydrogen-like model with a calculated band mass of 0.22 free-electron masses binds it by roughly 0.055 eV. The level (+1/0) is shallow: no supercell had that charge, and a hydrogen-like model with a calculated band mass of 0.22 free-electron masses binds it by roughly 0.014 eV.", "At a charge of +3, it has 6 O at 2.13 Å.", "These energies put the crystal 4 meV per atom above its competing phases of other formulas, which is within the functional's error, so it is taken as level with them, which narrows the chemical potentials' range or fixes them. From its element at 0 K, whatever else that would form, it costs 2.23 eV less.", "No run was made at a charge of 0, so a deeper state there isn't ruled out. No run was made at a negative charge, since the search stops where PBEsol shows no level of the defect's own for more electrons, so such a state isn't ruled out.", "O₂ is taken as no richer than at 1000 K and 1 bar, and all else is at 0 K. With the Fermi level less than 1.12 eV above the valence-band top its energy is below zero, so it would form until it had pushed the Fermi level back.", "The size correction reaches 2.0 eV, so the energy at a charge of +3 is less sure. Only its likeliest places were calculated, so a lower one may have been missed. Only the nearest neighbours are listed, so longer bonds may be left out. HSE06 often makes so wide a gap too narrow, by a few tenths of an eV or, in the widest, by over 2 eV, so levels may lie further from one edge or both than is given, and one just inside the true gap may be missed. The edges' error also passes into the formation energies of charged states, and of those with a shallow or localised carrier."]}, "run_times": {"this_property": ["Our DFT code, HSE06 single point with band energies (19 atoms, 54 k-points, bands at 2 k-points): 71 s on 16 vCPUs (AMD EPYC).", "Our DFT code, r²SCAN single point with band energies (19 atoms, 100 k-points, bands at 4 k-points): 13 s on 4 vCPUs (AMD EPYC).", "Our DFT code, r²SCAN DFPT Γ-point phonons, permittivity and Born charges with their ground state (19 atoms, 81 k-points, further k-points of its own for the field's response): 58 s on 16 vCPUs (AMD EPYC).", "pydefect, finite-size charge corrections, 10 runs: 2 to 3 s each on 4 vCPUs (AMD EPYC), summing to 24 s.", "Our DFT code, r²SCAN single point, 4 runs (1 k-point): from 30 s (77 atoms, charged cell) to 54 s (77 atoms, spin-polarised, charged cell) on 4 vCPUs (Intel Xeon), summing to 2.8 min.", "Its runs, timed or not, include those on the perfect crystal, and any on an element, but not those behind its hull of competing phases."]}}